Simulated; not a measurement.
{"formula": "PdCu3", "space_group": "Pm-3m", "property": "relaxed structure and ground state", "method": {"name": "r²SCAN+rVV10", "program": "dft", "in_general": "The crystal is relaxed with density functional theory in a plane-wave PAW code, using r²SCAN+rVV10, with spin. That is r²SCAN, a meta-GGA functional, with the nonlocal rVV10 term for dispersion forces. DFT starts from a learned potential's guess (PET-MAD or PET-OMat) where that lies near the starting structure, and from the starting structure too where the guess goes far. A few collinear magnetic orders are tried wherever a moment survives, and the relaxation keeps the starting symmetry unless such an order lowers it. All this is at 0 K, for perfectly ordered crystals, without zero-point energy, spin–orbit coupling or a Hubbard U."}, "structure": {"cell": {"a": 3.657}, "sites": [["Pd", "1a", 0, 0, 0], ["Cu", "3c", 0, 0.5, 0.5]], "relaxed_in": "r²SCAN+rVV10", "starting_structure": "a measured one from the Crystallography Open Database", "before_relaxation": {"space_group": "Pm-3m", "cell": {"a": 3.69}, "sites": [["Pd", "1a", 0, 0, 0], ["Cu", "3c", 0, 0.5, 0.5]]}}, "values": {"volume_Å3_per_atom": 12.22, "density_g_per_cm3": 10.09, "formation_energy_eV_per_atom": -0.096, "cohesive_energy_eV_per_atom": 4.31, "band_gap_eV": 0.0, "magnetic_order": "none"}, "measured": ["Measured at an unlisted temperature: a = 3.690 Å (Wyckoff, The Structure of Crystals, second edition, 1931; COD 5910109). Cells that old were often given in kX units, and so may be 0.2% too short. The relaxed volume is 2.7% smaller."], "notes_on_the_results": {"notes": ["Relaxed PdCu₃: space group Pm-3m, 4 atoms in the primitive cell, 12.22 Å³ per atom, 10.09 g/cm³", "Neighbours: Pd has 12 Cu at 2.59 Å [cuboctahedron]. Cu has 4 Pd at 2.59 Å and 8 Cu at 2.59 Å [cuboctahedron]. The shortest Pd–Pd distance is 3.66 Å.", "Formation energy: −0.096 eV per atom, from fcc Pd (space group Fm-3m, ferromagnetic in r²SCAN+rVV10, unlike the real metal; the moments lower it by about 10 meV per atom) and fcc Cu (space group Fm-3m).", "Magnetism: no moments. No lower state came from starting with parallel spins.", "Band gap (r²SCAN+rVV10): none, so it is a metal. The density of states at the Fermi level, averaged over about 0.1 eV, is 0.37 per eV per atom."]}, "run_times": {"this_calculation": ["r²SCAN+rVV10 single point, 4 runs (4 atoms): from 3 s (686 k-points, light settings) to 4 s (686 k-points, spin-polarised, light settings) on 4 vCPUs (AMD EPYC), summing to 15 s.", "r²SCAN+rVV10 relaxation (4 atoms, 686 k-points, 5 steps): 5 s on 4 vCPUs (AMD EPYC).", "r²SCAN+rVV10 relaxation (4 atoms, 4,394 k-points, 4 steps): 7 s on 16 vCPUs (AMD EPYC).", "r²SCAN+rVV10 single point with band energies (4 atoms, 864 k-points, bands at 176 k-points): 5 s on 4 vCPUs (AMD EPYC).", "Together these used 3.5 vCPU-minutes."]}}